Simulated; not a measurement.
{"formula": "MgVF6", "space_group": "P-1", "property": "band gap and magnetic moments under pressure", "method": {"name": "r²SCAN+U (U = 1 eV on V), from cells of slightly less and more volume with the shape and atoms relaxed, at 0 K", "program": "dft", "known_error": "In our tests of r²SCAN on nine mostly stiff crystals without moments, the gap's dE/d ln V was on average 1.0 eV from the measured one and its dE/dP 7 meV per GPa, though a soft crystal's error per GPa can be many times that, and those tests say nothing of a magnet's slopes."}, "notes": ["The remaining notes are on the crystal's structure and ground state.", "In our tests on five chlorides and bromides, the gap in r²SCAN with a U was up to 1.5 eV too narrow. We have tested no fluoride, whose gap may be several eV too narrow.", "r²SCAN+U can choose the wrong magnetic order, or give one to a crystal that really has none.", "A U can give moments to a compound with one d electron that really has none, as it does the metal SrVO₃, and VO₂, whose ions really pair.", "With a U, an order of the d orbitals can distort a crystal far more than it really does."], "caution": "Some of these results are doubtful; see the notes after them.", "values": {"gap_slope_with_pressure_meV_per_GPa": 13.3, "gap_slope_with_log_volume_eV": -0.24, "least_direct_gap_slope_with_log_volume_eV": 0.3, "log_moment_slope_with_log_volume": 0.0, "hydrostatic_bulk_modulus_GPa": 17.7}, "structure": {"cell": {"a": 5.068, "b": 5.091, "c": 5.312, "alpha": 62.1, "beta": 61.61, "gamma": 60.46}, "sites": [["Mg", "1a", 0, 0, 0], ["V", "1h", 0.5, 0.5, 0.5], ["F", "2i", 0.1528, 0.7409, 0.7437], ["F", "2i", 0.2662, 0.6446, 0.2533], ["F", "2i", 0.3612, 0.1617, 0.7358]], "relaxed_in": "r²SCAN+U (U = 1 eV on V)", "starting_structure": "a calculated one from the Materials Project"}, "ground_state": {"method": "r²SCAN+U", "program": "dft", "energy_above_hull_meV_per_atom": 0, "band_gap_eV": 1.38, "magnetic_order": "ferromagnetic", "kind_of_order_is_decided_in_this_method": false}, "notes_on_the_results": {"notes": ["With 2% less and more volume (steps of 0.02 in ln V), and the shape and atoms relaxed, in the same magnetic order, the pressure changes by +0.36 and −0.35 GPa, which is a bulk modulus of 17.7 GPa. Each 1% of volume changes a by 0.51%, b by 0.53% and c by 0.13%, and the angles too.", "The r²SCAN+U gap changes by +5 meV when squeezed and by −5 meV when stretched, so dE/d ln V is −0.24 eV and dE/dP is 13.3 meV per GPa.", "The least direct gap changes by −9 meV when squeezed and by +3 meV when stretched, so its dE/d ln V is 0.30 eV and its dE/dP is −17.0 meV per GPa. The two sides differ, so that slope is rough.", "The integral of the spin density's size, which is 0.14 μB per atom, changes by 0.00% when squeezed and by 0.00% when stretched, so d ln m/d ln V is 0.00. The net moment doesn't change.", "A slope of under 1 eV in the volume is within the method's error, so even its sign is unsure.", "The remaining notes are on the crystal's structure and ground state.", "The crystal's relaxation began in space group R-3 with 8 atoms in the primitive cell, and didn't keep that symmetry.", "The magnetic order is undecided, since the lowest states are too close to rank with confidence.", "The gap depends on the order: in r²SCAN+U and on the same k-points, another state, with opposed spins and no net moment, has a gap that is 0.06 eV wider."]}, "run_times": {"this_property": ["r²SCAN+U relaxation in a fixed cell, 9 runs (8 atoms, 448 k-points, spin-polarised): from 15 s (1 step) to 54 s (5 steps) on 16 vCPUs (AMD EPYC), summing to 5.9 min.", "r²SCAN+U single point with band energies, 3 runs (8 atoms, 448 k-points, spin-polarised): from 17 s (bands at 115 k-points) to 23 s (bands at 117 k-points) on 16 vCPUs (AMD EPYC), summing to 58 s.", "Together these used 1.8 vCPU-hours."]}}